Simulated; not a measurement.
{"formula": "Rb6IBr5", "space_group": "C2/m", "property": "spin–orbit splittings at the band edges", "method": {"name": "r²SCAN with spin–orbit coupling", "program": "dft", "known_error": "In our tests on 11 semiconductors with no atom heavier than tellurium, r²SCAN's split-off energies were typically 5% under the measured ones (in Carrier and Wei, arXiv:cond-mat/0403409), while its gaps are usually too narrow, and its spin splittings have had only one test against measurement (Sakano et al., arXiv:1205.3005)."}, "notes": ["The bands, and so the gap, were made self-consistent with spin–orbit coupling, with no atom moved.", "The crystal has an inversion, which with time reversal keeps every level twofold, so no band's spins are split.", "The remaining notes are on the crystal's structure and ground state.", "The gap of a halide in r²SCAN+rVV10 is typically 25 to 35% too narrow, by our tests.", "With spin–orbit coupling a gap in r²SCAN+rVV10 is usually too narrow, so it needn't be nearer the real one than the gap without."], "structure": {"cell": {"a": 8.484, "b": 14.69, "c": 8.481, "beta": 109.51}, "sites": [["Rb", "4i", 0.2596, 0, 0.7449], ["Rb", "8j", 0.2421, 0.3276, 0.7439], ["I", "2a", 0, 0, 0], ["Br", "2d", 0, 0.5, 0.5], ["Br", "4g", 0, 0.3328, 0], ["Br", "4h", 0, 0.1631, 0.5]], "relaxed_in": "r²SCAN+rVV10", "starting_structure": "a calculated one from the Alexandria database"}, "values": {"r²SCAN_gap_without_the_coupling_eV": 4.71, "r²SCAN_gap_with_the_coupling_eV": 4.47, "valence_top_at": "Γ", "conduction_bottom_at": "Γ", "valence_spin_splitting_meV": 0, "valence_spin_splitting_coefficient_α_eV_Å": 0, "conduction_spin_splitting_meV": 0, "conduction_spin_splitting_coefficient_α_eV_Å": 0}, "ground_state": {"method": "r²SCAN+rVV10", "program": "dft", "energy_above_hull_meV_per_atom": 7, "magnetic_order": "none"}, "notes_on_the_results": {"notes": ["Without the coupling, the valence edge at Γ has three levels within 34 meV. With it, the second pair of levels there lies 22 meV lower than the first, and the third 534 meV lower. The closest fit to one threefold level has a split-off energy of 523 meV. That doesn't count as a value, since without the coupling another level lies 415 meV lower, and the coupling here may be strong enough to mingle the two.", "Without the coupling, the conduction edge isn't a threefold level that lies clear of the other bands, so it gets no split-off energy."]}, "run_times": {"this_property": ["r²SCAN single point (12 atoms, 3×3×3 k-mesh): 16 s on 4 vCPUs (Intel Xeon).", "r²SCAN single point (12 atoms, 100 k-points): 13 s on 16 vCPUs (Intel Xeon).", "r²SCAN single point with band energies (12 atoms, 3×3×3 k-mesh, bands at 75 k-points): 6 s on 16 vCPUs (AMD EPYC).", "r²SCAN single point with band energies (12 atoms, 3×3×3 k-mesh, bands at 5 k-points): 17 s on 4 vCPUs (Intel Xeon).", "r²SCAN+SOC single point with band energies (12 atoms, 3×3×3 k-mesh, with a search for the band edges over many further k-points): 10 s on 16 vCPUs (AMD EPYC).", "Together these used 9.9 vCPU-minutes."]}}